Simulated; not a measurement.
{"formula": "SrMg2Au4", "space_group": "I4/mmm", "property": "optical response and colour of a metal", "method": {"name": "r²SCAN", "program": "dft", "known_error": "In our tests on 21 metals, its reflectance near 633 nm missed the measured one by 4 percentage points in the median, but by 19 to 28 in copper, TiN and AuAl₂, and in an earlier test by 38 in VN."}, "notes": ["The spectrum is that of independent particles, without local fields or spin–orbit coupling. The free electrons' damping isn't calculated, but taken as 0.1 eV. The transitions between bands are smeared by 0.1 eV, and their lifetimes, which would smooth peaks and dips, are left out.", "A reflectance is a flat surface's at normal incidence, and the colour is that of its mirror reflection in daylight. They and ε are means over polarisations. The film is free-standing and has that mean ε, and the sunlight is AM1.5G. The sphere is far smaller than the wavelength, and a value for a range is a mean over photon energy.", "r²SCAN puts the filled d bands of Au too high, so any transitions from them begin too low, in a true metal by some tenths of an eV.", "The lowest plasmon is taken as the first energy at which ε₁ rises through zero with an ε₂ under 2, or under 5 if that zero is sharp. The strongest peak of energy loss can lie far higher. Over 8 eV ε₁ often grazes zero, so the plasmon can be many eV wide, and another zero could have counted. Its energy hasn't been tested against measurement."], "values": {"unscreened_plasma_energy_of_free_electrons_eV": 5.34, "least_unscreened_plasma_energy_over_polarisations_eV": 5.25, "polarisation_of_plasmon_and_onset": "none, as they are those of the mean ε", "lowest_plasmon_eV": 8.24, "interband_onset_eV": null, "reflectance_percent": {"450 nm": 63, "550 nm": 66, "633 nm": 63, "650 nm": 63}, "permittivity_at_633_nm": {"ε1": -8.6, "ε2": 23}, "interband_ε2": {"0.5 eV": 12, "0.75 eV": 19, "1 eV": 21, "1.25 eV": 27, "1.5 eV": 36, "2 eV": 22, "3 eV": 7.9, "5 eV": 4.3}, "plasmonic_quality_−ε1/ε2_at_633_nm": 0.38, "colour_CIELAB": {"L*": 85, "a*": -3, "b*": 2, "C*": 3}, "sunlight_absorbed_by_an_opaque_piece_percent": 35, "daylight_through_a_10_nm_film_percent": 22, "width_of_hyperbolic_range_eV": 0.0, "absorption_of_a_small_sphere_in_water_um2_per_um3": {"400 to 700 nm": 18, "700 to 1350 nm": 4.9}, "mean_interband_ε2_from_800_to_2500_nm": 24}, "structure": {"cell": {"a": 7.126, "c": 5.651}, "sites": [["Sr", "2a", 0, 0, 0], ["Mg", "4d", 0, 0.5, 0.25], ["Au", "8h", 0.3029, 0.3029, 0]], "relaxed_in": "r²SCAN", "starting_structure": "a calculated one from the Alexandria database"}, "ground_state": {"method": "r²SCAN", "program": "dft", "energy_above_hull_meV_per_atom": 22, "magnetic_order": "none"}, "notes_on_the_results": {"notes": ["The free electrons' plasma energy is 5.34 eV (5.4 across c and 5.3 along c). The mean ε₁ first rises through zero at 1.11 eV, but with an ε₂ of 25 that is too damped to count as a plasmon. The lowest zero that is sharp, or has little loss, is the plasmon at 8.24 eV. By axis, the lowest plasmons are: none under 8 eV across c and 7.68 eV (a zero at 1.01 eV is too damped) along c.", "Up to 8 eV, the mean ε₂ of the transitions between bands has a local peak of 36 at 1.5 eV. It is already over 1 at 0.3 eV, the lowest energy that is looked at, so no onset is given. A clear window, in which it stays under 1 just above the plasmon, is looked for only where the plasmon lies under 5 eV.", "At 633 nm, depending on the polarisation, it reflects 60% across c and 69% along c, a contrast of 9 points.", "The absorption of a small sphere of it in water has no strong, clear peak between 0.5 and 5 eV, but rises to 105 μm² per μm³ by 5 eV. The sphere's plasmon needs ε₁ near −3.5 and a small ε₂.", "From 5.47 eV to 5.97 eV, ε₁ is negative for one polarisation and positive for another, and that is the widest of several such stretches. But to count as hyperbolic it has to be larger in size than ε₂ in both, and no such range is 0.05 eV wide. Within that stretch it comes nearest at 5.64 eV, where ε is −1.6 + 3.8i across c and 1.0 + 3.0i along c."]}, "run_times": {"this_property": ["r²SCAN single point with independent-particle optics (7 atoms, 8×8×8 k-mesh, 101 bands, k·p interpolation between the k-points): 1.7 min on 4 vCPUs (AMD EPYC)."]}}